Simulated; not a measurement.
{"formula": "Mg4VN4", "space_group": "P-1", "property": "refractive index and optical absorption", "method": {"name": "r²SCAN by independent particles, moved to HSE06's gap, without excitons, local fields, phonons or spin–orbit coupling", "program": "dft", "known_error": "We have no test on magnets, and in our tests on 54 other crystals with direct gaps over 1.2 eV, it missed the refractive index measured below the gap by 3% on average."}, "notes": ["In a magnet one shift for all transitions is crude, and those within an ion's own shell, which colour many such crystals, are missing.", "HSE06 can open a false gap in a magnetic chalcogenide, pnictide or intermetallic compound of V, Cr, Fe, Co or Ni that is really a metal, or make a real gap far too wide: in one of our tests three times the measured one.", "The onsets share the error of HSE06's gap. We have no test on such magnets, and in our tests on 44 magnetic insulators of 3d metals HSE06 missed the measured gap by 0.7 eV on average.", "The remaining notes are on the crystal's structure and ground state.", "r²SCAN can choose the wrong magnetic order, or give one to a crystal that really has none."], "caution": "Some of these results are doubtful; see the notes after them.", "structure": {"cell": {"a": 5.351, "b": 5.346, "c": 8.178, "alpha": 71.42, "beta": 84.12, "gamma": 69.5}, "sites": [["Mg", "2i", 0.2276, 0.3312, 0.2952], ["Mg", "2i", 0.245, 0.5494, 0.9189], ["Mg", "2i", 0.2473, 0.9603, 0.0938], ["Mg", "2i", 0.2564, 0.7426, 0.5023], ["V", "2i", 0.2284, 0.1108, 0.7343], ["N", "2i", 0.0119, 0.3031, 0.88], ["N", "2i", 0.0143, 0.92, 0.6959], ["N", "2i", 0.3314, 0.3123, 0.5361], ["N", "2i", 0.4907, 0.819, 0.8794]], "relaxed_in": "r²SCAN", "starting_structure": "a calculated one from the Materials Project"}, "values": {"refractive_index_at_long_wavelengths": 4.36, "electronic_permittivity": 19.0, "refractive_index_at_589_nm": 1.96, "refractive_index_at_589_nm_by_polarisation": {"at 40° from a": 1.71, "at 17° from b": 1.94, "at 27° from c": 2.2}, "birefringence_at_long_wavelengths": 1.952, "birefringence_at_589_nm": 0.492, "abbe_number": null, "onset_of_direct_absorption_at_1_per_μm_eV": 0.47, "onset_above_band_gap_eV": 0.04, "onset_of_direct_absorption_at_10_per_μm_eV": 0.54, "direct_absorption_at_589_nm_per_μm": 12, "efficiency_of_an_ideal_solar_cell_0.5_μm_thick_by_direct_absorption_percent": 11.3}, "ground_state": {"method": "r²SCAN", "program": "dft", "energy_above_hull_meV_per_atom": 53, "magnetic_order": "antiferromagnetic"}, "notes_on_the_results": {"notes": ["Every transition is moved up by 0.13 eV, which makes the least direct gap 0.47 eV, as in HSE06. The band gap in HSE06 is 0.43 eV, and without phonons nothing is absorbed between the two.", "The transition across r²SCAN's least direct gap is weak: its Kane energy 2|p|²/m is 0.03 eV, as a mean over polarisations. No transition at that point up to 3.0 eV higher has a mean Kane energy of 1 eV. But absorption is strong just above that gap, so the transition across the least direct gap doesn't describe the edge.", "Some polarisation reaches 1 per μm at 0.47 eV, and at 0.57 eV all of them do, a spread of 0.10 eV. The first polarisation lies at 35° from a and the last at 10° from c, 88° apart.", "Up to 7 eV, the mean ε₂, smoothed, has peaks of 25 at 0.7 eV and 8.4 at 5.5 eV.", "Light of 589 nm lies above the direct gap, so the index there is the real part of a complex one, which we haven't tested and which can change fast with the wavelength. The mean index rises by 0.1495 from 656 to 486 nm, for an Abbe number of 6.4, which doesn't count, since the crystal absorbs at or near those wavelengths.", "Sunlight (AM1.5G) offers 66.8 mA/cm² above the band gap of 0.43 eV, of which a film 500 nm thick on a mirror, with no reflection at its front, absorbs 66.6. With only the radiative loss of a perfect absorber with that gap, a film's efficiency would be 11.3%.", "The remaining notes are on the crystal's structure and ground state.", "In r²SCAN, a gap as narrow as this crystal's is often half the real one, or less."]}, "run_times": {"this_property": ["HSE06 single point with band energies, 2 runs (36 atoms, 24 k-points, spin-polarised): 3.6 min (bands at 12 k-points) and 4.5 min (bands at 7 k-points) on 16 vCPUs (AMD EPYC).", "PBEsol+U single point, 2 runs (36 atoms, 8 k-points, spin-polarised): 15 to 83 s each on 4 vCPUs (AMD EPYC).", "PBEsol+U search for the lowest filling of the orbitals (36 atoms, 8 k-points, spin-polarised, light settings): 11 min on 4 vCPUs (AMD EPYC).", "HSE06 single point with band energies (36 atoms, 24 k-points, bands at 12 k-points, spin-polarised): 32 min on 16 vCPUs (AMD EPYC).", "r²SCAN single point with independent-particle optics, 2 runs (36 atoms, 96 k-points, spin-polarised): 2.7 min (1 k-point for the optics, 61 empty bands) and 58 min (116 empty bands) on 16 vCPUs (AMD EPYC).", "Together these used 28 vCPU-hours."]}}